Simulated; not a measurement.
{"formula": "Ni5AlP", "space_group": "P4/mmm", "property": "Bader charges", "method": {"name": "r²SCAN, with Bader's analysis of the density", "program": "our DFT code", "known_error": "In our tests on over 100 crystals, our DFT code's and VASP's mean charges of an element differed by 0.01 e in the median, and by about 0.3 e at most, in perchlorates, where our DFT code's match a calculation with all the electrons."}, "notes": ["Sites are numbered by element in the order of the structure's list, and are given only where an element's atoms differ by 0.05 e or more.", "A Bader charge is not an oxidation state: in a salt it's usually smaller, and in an alloy it also counts how the atoms share the space.", "Our own script averages the atoms' charges, and gives any maximum of the density on a bond between two like atoms of a non-metal or metalloid to those atoms.", "Electrons between the atoms, as in an electride, count as an atom's unless the density has a maximum there."], "structure": {"cell": {"a": 3.568, "c": 6.154}, "sites": [["Ni", "1a", 0, 0, 0], ["Ni", "4i", 0, 0.5, 0.2873], ["Al", "1c", 0.5, 0.5, 0], ["P", "1b", 0, 0, 0.5]], "relaxed_in": "r²SCAN", "starting_structure": "a calculated one, made by putting other elements into a structure from the Materials Project or the Crystallography Open Database and relaxing it with the learned potential PET-OMat"}, "values": {"mean_charges_e": {"Ni": -0.34, "Al": 2.02, "P": -0.34}, "charges_of_unlike_sites_e": {"Ni1": -0.58, "Ni2": -0.28}, "mean_basin_volumes_Å3": {"Ni": 12.2, "Al": 5.2, "P": 12.4}}, "ground_state": {"method": "r²SCAN", "program": "our DFT code", "energy_above_hull_meV_per_atom": 0, "magnetic_order": "none"}, "run_times": {"this_property": ["Our DFT code, r²SCAN single point with Bader charges (7 atoms, 1,152 k-points): 30 s on 4 vCPUs (AMD EPYC)."]}}